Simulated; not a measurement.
{"series": "Exchange of X in NbX5 with HF, in the gas", "what_changes": "the ligand X", "about": "These values are gathered from the members' own records, and the series may have further members that aren't given here. A pair of members is compared in the methods that have both. The methods disagree on it if two put it in opposite orders, each by more than any stated margin, and it's otherwise too close to tell if one is within that margin. Signs are counted likewise. A percentage is null where the mean size is within the margin. Agreement between methods doesn't show that they're right.", "quantities": [{"quantity": "the reaction's enthalpy at 298 K, in kJ/mol", "methods_and_checks": ["Single points, in Gaussian bases, on PBE0-D3(BJ) structures, with shared vibrational and spin–orbit terms. CCSD(T) is in a triple-zeta basis, with MP2's correction to quadruple zeta. A member may never have been made. The check that follows covers only the members that are marked as within it. On 30 measured exchange enthalpies (nearly all the mean, per ligand, of replacing all of a centre's halides, methyls or hydrides with HF or water), ωB97M-V is off by a mean of 5 kJ/mol (11%), and passes the marks that were set beforehand."], "members": [{"member": "NbCl5 (X = Cl)", "ωB97M-V": -31.8, "PBE0-D3(BJ)": -19.2, "r²SCAN-D4": -29.7, "ωB97M(2)": -27.1, "CCSD(T)": -21.3}, {"member": "Nb(NMe2)5 (X = NMe2, dimethylamido)", "ωB97M-V": -111.1, "PBE0-D3(BJ)": -104.4, "r²SCAN-D4": -112.2, "ωB97M(2)": -105.6, "CCSD(T)": -96.7}, {"member": "Nb(OEt)5 (X = OEt, ethoxo)", "ωB97M-V": -44.3, "PBE0-D3(BJ)": -41.4, "r²SCAN-D4": -45.9, "ωB97M(2)": -40.4, "CCSD(T)": -33.0}], "agreement": {"margin": 4.0, "all methods": {"on_each_member's_sign": {"agree": 3, "disagree": 0}, "on_each_pair's_order": {"agree": 3, "disagree": 0}}, "PBE0-D3(BJ) against ωB97M-V": {"on_each_member's_sign": {"agree": 3, "disagree": 0}, "on_each_pair's_order": {"agree": 3, "disagree": 0}, "mean_difference": 7.4, "mean_absolute_difference_as_percent_of_the_mean_size": 11.9, "mean_absolute_difference_in_changes_between_members_as_percent_of_their_mean_size": 12.2}, "r²SCAN-D4 against ωB97M-V": {"on_each_member's_sign": {"agree": 3, "disagree": 0}, "on_each_pair's_order": {"agree": 3, "disagree": 0}, "mean_difference": -0.2, "mean_absolute_difference_as_percent_of_the_mean_size": 2.6, "mean_absolute_difference_in_changes_between_members_as_percent_of_their_mean_size": 4.7}, "ωB97M(2) against ωB97M-V": {"on_each_member's_sign": {"agree": 3, "disagree": 0}, "on_each_pair's_order": {"agree": 3, "disagree": 0}, "mean_difference": 4.7, "mean_absolute_difference_as_percent_of_the_mean_size": 7.5, "mean_absolute_difference_in_changes_between_members_as_percent_of_their_mean_size": 2.0}, "CCSD(T) against ωB97M-V": {"on_each_member's_sign": {"agree": 3, "disagree": 0}, "on_each_pair's_order": {"agree": 3, "disagree": 0}, "mean_difference": 12.1, "mean_absolute_difference_as_percent_of_the_mean_size": 19.3, "mean_absolute_difference_in_changes_between_members_as_percent_of_their_mean_size": 4.9}}}, {"quantity": "the saddle point's enthalpy over the separate reactants at 298 K, in kJ/mol", "methods_and_checks": ["Single points, in Gaussian bases, on PBE0-D3(BJ) structures, with shared vibrational and spin–orbit terms. CCSD(T) is in a triple-zeta basis, with MP2's correction to quadruple zeta. A member may never have been made. The check that follows covers only the members that are marked as within it. A check on 9 measured activation energies (of β-hydride elimination from alkyls of B, Al and Ga, and of the decay of SiH4, Si2H6 and GeH4) missed its marks, as only 5 gave a saddle in PBE0. With ωB97M-V added for such saddles, 9 of the same cases give one, and ωB97M-V is off by a mean of 10 kJ/mol (6.3%), and most on Si2H6, whose saddle lies under its products. Its changes between like molecules are 83% off, and too few are clear for a verdict. Any complex of the two reactants isn't calculated here. Where a Lewis acid meets a base such as NH3 or H2O, the barrier from their complex can be higher by 100 kJ/mol or more."], "members": [{"member": "NbCl5 (X = Cl)", "ωB97M-V": 0.5, "PBE0-D3(BJ)": 2.9, "r²SCAN-D4": -11.1, "ωB97M(2)": 3.2, "CCSD(T)": 8.3}, {"member": "Nb(NMe2)5 (X = NMe2, dimethylamido)", "note": "The saddle lies below the separate reactants, which first bind to each other.", "ωB97M-V": -43.8, "PBE0-D3(BJ)": -47.7, "r²SCAN-D4": -55.4, "ωB97M(2)": -43.1}], "agreement": {"margin": 4.0, "all methods": {"on_each_member's_sign": {"agree": 1, "disagree": 1}, "on_each_pair's_order": {"agree": 1, "disagree": 0}}, "PBE0-D3(BJ) against ωB97M-V": {"on_each_member's_sign": {"agree": 1, "disagree": 0, "too_close_to_tell": 1}, "on_each_pair's_order": {"agree": 1, "disagree": 0}, "mean_difference": -0.75, "mean_absolute_difference_as_percent_of_the_mean_size": 14.2, "mean_absolute_difference_in_changes_between_members_as_percent_of_their_mean_size": 14.2}, "r²SCAN-D4 against ωB97M-V": {"on_each_member's_sign": {"agree": 1, "disagree": 0, "too_close_to_tell": 1}, "on_each_pair's_order": {"agree": 1, "disagree": 0}, "mean_difference": -11.6, "mean_absolute_difference_as_percent_of_the_mean_size": 52.4, "mean_absolute_difference_in_changes_between_members_as_percent_of_their_mean_size": 0.0}, "ωB97M(2) against ωB97M-V": {"on_each_member's_sign": {"agree": 1, "disagree": 0, "too_close_to_tell": 1}, "on_each_pair's_order": {"agree": 1, "disagree": 0}, "mean_difference": 1.7, "mean_absolute_difference_as_percent_of_the_mean_size": 7.7, "mean_absolute_difference_in_changes_between_members_as_percent_of_their_mean_size": 4.5}}}]}